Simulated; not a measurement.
{"material": "amorphous Al₁O₁.₂₉N₀.₁₄ on GaSb", "family": "amorphous insulators on silicon, germanium and other cubic channels", "design": {"channel": "GaSb", "host": "Al", "guest": null, "share": 0.3, "nitrogen": 0.1}, "what": "one periodic stack of amorphous Al₁O₁.₂₉N₀.₁₄ and GaSb(001), with two interfaces", "formula": "Al78Ga48N12O111Sb40", "method": "A stack is periodic, with two abrupt interfaces on GaSb(001), and has no native oxide, interlayer, hydrogen or fixed charge. Both of the channel's faces end in Ga. The insulator has just enough extra anions to take the electrons of the faces' cut bonds. The insulator was melted and quenched between the faces by the learned potential PET-MAD, with every mass set to 25 u, under restraints that keep the channel whole, its back bonds free of anions, the anions apart and the film unpolarised. Then r²SCAN relaxed it for up to about eight steps at one k-point, with the channel's inner planes held, and lined up the two sides by the potentials at their atoms. The insulator's edges are medians over 6 cells of the glass alone, which PET-MAD quenched and r²SCAN relaxed. They are from PBE0 with 1/ε∞ of exact exchange, in one snapshot of PET-MAD's zero-point and 300 K vibrations. The channel's edges are HSE06's at r²SCAN's lattice, with the valence edge raised as spin–orbit coupling raises r²SCAN's. The code is our DFT code, but for the channel's lattice and spin–orbit shift and the glass's ε∞, which are VASP's.", "check_against_measurements": {"summary": "This method failed its check, against internal photoemission from one group on 12 channels and photoemission from seven groups on silicon. Between channels, a change in the insulator's conduction edge over the channel's valence edge was 0.68 eV off (root mean square), where 0.5 was allowed and predicting no change gives 0.70. A change of insulator was 0.69 eV off for electrons, against 0.64, and 0.87 for holes, against 0.92. Without silica, both were about twice as far off as predicting no change. Against internal photoemission, the conduction edges of insulators other than silica lay 0.5 eV too low on silicon, on average, and 0.5 eV too high on germanium. Barriers for holes were 0.7 eV too high on average, and Al₂O₃'s and HfO₂'s on silicon 0.9 to 2.3 eV too high. Nine of the alloy channels weren't compared, SiGe among them. The channel's gap, which the barrier for electrons subtracts, is unchecked, as are the density, the permittivity and the bonds.", "properties": {}}, "caveats": ["The potential feels no long-range field, and it sets where the ions near the interface end up, and so the interface's dipole. Melting eight pairs again in r²SCAN moved their mean barriers by up to 0.7 eV, and the standard errors leave that out.", "A stack has a gap if r²SCAN gives it over 0.3 eV at its one k-point. The others are averaged in, and the mean is unsound if they are the majority.", "By our own rule, a cell is partly crystallised if its cations' strongest Bragg peak is over half a perfect crystal's. Glassy ones have 0.15 to 0.4 of it, and some lie between.", "The hybrid's gaps of these glasses can miss those of real films by about 2 eV either way. Silica's is 9.9 eV against a measured 8.9 (Afanas'ev and Stesmans, 2000)."], "against_photoemission": "This very pair wasn't compared. In the check's Al₂O₃ on GaSb, the insulator's conduction edge over the channel's valence edge is within 0.1 eV of one group's measured value, and the barrier for holes is 1.14 eV above what follows from that group's gap of the insulator. Nitrogen moves the valence edge, and this design may miss by another amount.", "this_stack": {"electron_barrier_ev": 2.093, "hole_barrier_ev": 3.871, "r2scan_gap_at_one_k_point_ev": 0.969}, "mean_of_all_stacks": {"electron_barrier_ev": 2.209, "hole_barrier_ev": 3.754, "percent_with_a_gap": 100.0}, "partly_crystallised": false, "strongest_bragg_peak_of_the_cations": 0.2, "mean_atom_of_the_channel_faces": {"bonds_to_insulator_anions": 2.062, "bonds_to_insulator_cations": 0.375, "bonds_along_the_face": 0.0, "share_with_under_four_bonds": 0.125}, "largest_force_left_ev_angstrom": 0.023, "quench_ps": 13.8, "structure_from_learned_potential": {"lattice_angstrom": [[12.272, 0.0, 0.0], [0.0, 12.272, 0.0], [0.0, 0.0, 33.433]], "sites_fractional": [["Ga", 0.9944, 0.0171, 0.458], ["Ga", 0.1841, 0.1868, 0.4575], ["Ga", 0.9727, 0.485, 0.455], ["Ga", 0.2625, 0.739, 0.4471], ["Ga", 0.4494, 0.9644, 0.4637], ["Ga", 0.7984, 0.2567, 0.4681], ["Ga", 0.5251, 0.5387, 0.4658], ["Ga", 0.7395, 0.7337, 0.4528], ["Sb", 0.1201, 0.366, 0.4152], ["Sb", 0.3623, 0.1197, 0.4175], ["Sb", 0.1173, 0.8725, 0.4138], ["Sb", 0.3882, 0.6119, 0.4085], ["Sb", 0.6299, 0.3745, 0.4235], ["Sb", 0.8761, 0.1336, 0.409], ["Sb", 0.616, 0.8815, 0.4168], ["Sb", 0.8765, 0.6261, 0.4084], ["Ga", 0.0012, 0.2508, 0.3645], ["Ga", 0.2447, 0.9952, 0.3679], ["Ga", 0.002, 0.753, 0.3656], ["Ga", 0.2484, 0.4931, 0.3673], ["Ga", 0.5043, 0.2585, 0.3724], ["Ga", 0.7478, 0.0015, 0.3683], ["Ga", 0.5033, 0.7533, 0.3665], ["Ga", 0.7393, 0.4921, 0.3695], ["Sb", 0.125, 0.125, 0.3212], ["Sb", 0.375, 0.375, 0.3212], ["Sb", 0.125, 0.625, 0.3212], ["Sb", 0.375, 0.875, 0.3212], ["Sb", 0.625, 0.125, 0.3212], ["Sb", 0.875, 0.375, 0.3212], ["Sb", 0.625, 0.625, 0.3212], ["Sb", 0.875, 0.875, 0.3212], ["Ga", 0.0, 0.0, 0.2753], ["Ga", 0.25, 0.25, 0.2753], ["Ga", 0.0, 0.5, 0.2753], ["Ga", 0.25, 0.75, 0.2753], ["Ga", 0.5, 0.0, 0.2753], ["Ga", 0.75, 0.25, 0.2753], ["Ga", 0.5, 0.5, 0.2753], ["Ga", 0.75, 0.75, 0.2753], ["Sb", 0.125, 0.375, 0.2294], ["Sb", 0.375, 0.125, 0.2294], ["Sb", 0.125, 0.875, 0.2294], ["Sb", 0.375, 0.625, 0.2294], ["Sb", 0.625, 0.375, 0.2294], ["Sb", 0.875, 0.125, 0.2294], ["Sb", 0.625, 0.875, 0.2294], ["Sb", 0.875, 0.625, 0.2294], ["Ga", 0.0, 0.25, 0.1835], ["Ga", 0.25, 0.0, 0.1835], ["Ga", 0.0, 0.75, 0.1835], ["Ga", 0.25, 0.5, 0.1835], ["Ga", 0.5, 0.25, 0.1835], ["Ga", 0.75, 0.0, 0.1835], ["Ga", 0.5, 0.75, 0.1835], ["Ga", 0.75, 0.5, 0.1835], ["Sb", 0.125, 0.125, 0.1376], ["Sb", 0.375, 0.375, 0.1376], ["Sb", 0.125, 0.625, 0.1376], ["Sb", 0.375, 0.875, 0.1376], ["Sb", 0.625, 0.125, 0.1376], ["Sb", 0.875, 0.375, 0.1376], ["Sb", 0.625, 0.625, 0.1376], ["Sb", 0.875, 0.875, 0.1376], ["Ga", 0.0033, 0.0019, 0.0918], ["Ga", 0.2551, 0.245, 0.091], ["Ga", 0.9977, 0.5023, 0.0923], ["Ga", 0.2543, 0.7502, 0.0905], ["Ga", 0.4919, 0.0094, 0.0896], ["Ga", 0.7509, 0.2521, 0.0919], ["Ga", 0.4964, 0.5072, 0.0945], ["Ga", 0.7403, 0.7591, 0.0926], ["Sb", 0.1396, 0.3934, 0.0469], ["Sb", 0.3606, 0.1177, 0.0405], ["Sb", 0.1342, 0.8871, 0.0443], ["Sb", 0.3693, 0.6148, 0.0473], ["Sb", 0.6312, 0.3933, 0.0508], ["Sb", 0.8778, 0.126, 0.0457], ["Sb", 0.6191, 0.8794, 0.0431], ["Sb", 0.8636, 0.6293, 0.0494], ["Ga", 0.0126, 0.2625, 0.0094], ["Ga", 0.1997, 0.9886, 0.9749], ["Ga", 0.9768, 0.7726, 0.0114], ["Ga", 0.2569, 0.4868, 0.9864], ["Ga", 0.4716, 0.2869, 0.0163], ["Ga", 0.7668, 0.9839, 0.999], ["Ga", 0.5108, 0.7223, 0.0021], ["Ga", 0.7158, 0.5461, 0.0004], ["O", 0.9016, 0.8653, 0.5683], ["O", 0.8996, 0.624, 0.7496], ["Al", 0.1858, 0.2235, 0.6767], ["O", 0.5877, 0.9362, 0.8904], ["Al", 0.1428, 0.7656, 0.6473], ["Al", 0.937, 0.493, 0.7332], ["O", 0.2547, 0.5206, 0.5522], ["N", 0.1715, 0.4645, 0.9342], ["O", 0.558, 0.6745, 0.8786], ["Al", 0.6486, 0.1907, 0.9446], ["O", 0.3565, 0.7744, 0.7289], ["O", 0.8457, 0.3884, 0.7511], ["O", 0.4436, 0.7262, 0.9497], ["Al", 0.0033, 0.0047, 0.8646], ["Al", 0.5644, 0.5061, 0.6819], ["Al", 0.6817, 0.8513, 0.7999], ["O", 0.0555, 0.8398, 0.615], ["Al", 0.8579, 0.7892, 0.8705], ["Al", 0.3003, 0.4398, 0.903], ["O", 0.9096, 0.232, 0.506], ["Al", 0.848, 0.6204, 0.7999], ["N", 0.5956, 0.3384, 0.774], ["O", 0.69, 0.9513, 0.5352], ["O", 0.2639, 0.8767, 0.9442], ["Al", 0.1353, 0.5832, 0.5291], ["O", 0.1219, 0.8655, 0.5302], ["O", 0.9604, 0.3456, 0.8873], ["O", 0.9037, 0.2595, 0.6882], ["Al", 0.3051, 0.5698, 0.8202], ["O", 0.6551, 0.511, 0.7215], ["O", 0.0622, 0.3002, 0.5489], ["O", 0.3652, 0.7064, 0.8216], ["Al", 0.2643, 0.8247, 0.5201], ["Al", 0.6435, 0.0882, 0.5212], ["O", 0.3487, 0.1216, 0.8718], ["O", 0.7489, 0.1753, 0.6356], ["Al", 0.55, 0.2618, 0.7268], ["O", 0.3492, 0.8462, 0.4755], ["O", 0.4543, 0.3535, 0.6042], ["Al", 0.6109, 0.892, 0.577], ["Al", 0.3063, 0.8553, 0.6909], ["O", 0.0568, 0.6619, 0.5604], ["O", 0.5921, 0.4653, 0.9267], ["O", 0.1584, 0.8492, 0.6913], ["Al", 0.5242, 0.6068, 0.9261], ["Al", 0.6017, 0.8117, 0.8697], ["O", 0.8433, 0.3786, 0.5638], ["O", 0.0068, 0.5895, 0.899], ["Al", 0.1516, 0.0077, 0.532], ["Al", 0.2202, 0.8628, 0.8927], ["O", 0.7378, 0.8251, 0.848], ["Al", 0.3467, 0.1126, 0.7065], ["O", 0.735, 0.6904, 0.7021], ["O", 0.3435, 0.7588, 0.557], ["Al", 0.0339, 0.7986, 0.5645], ["Al", 0.0835, 0.3473, 0.9152], ["Al", 0.7609, 0.6611, 0.6504], ["O", 0.8441, 0.5637, 0.6225], ["O", 0.6636, 0.9617, 0.6168], ["Al", 0.4046, 0.0354, 0.5512], ["Al", 0.5701, 0.3127, 0.6314], ["Al", 0.0594, 0.118, 0.9361], ["O", 0.9476, 0.4723, 0.683], ["O", 0.0627, 0.9903, 0.742], ["O", 0.3913, 0.4008, 0.9887], ["O", 0.9411, 0.0137, 0.8192], ["Al", 0.4378, 0.1344, 0.7953], ["O", 0.5572, 0.28, 0.9684], ["O", 0.1801, 0.2752, 0.8819], ["O", 0.4313, 0.1801, 0.7438], ["Al", 0.8492, 0.2181, 0.886], ["Al", 0.9113, 0.8814, 0.6228], ["O", 0.8602, 0.4068, 0.4788], ["O", 0.577, 0.3263, 0.8531], ["Al", 0.009, 0.1069, 0.6142], ["Al", 0.844, 0.1348, 0.6701], ["O", 0.0383, 0.4245, 0.6199], ["Al", 0.8777, 0.4174, 0.8538], ["N", 0.083, 0.2195, 0.6371], ["Al", 0.5049, 0.6616, 0.8216], ["Al", 0.115, 0.3475, 0.7512], ["O", 0.7156, 0.0787, 0.9627], ["O", 0.4408, 0.5846, 0.6898], ["N", 0.7753, 0.1871, 0.783], ["O", 0.0274, 0.2554, 0.9543], ["O", 0.5012, 0.0425, 0.5111], ["O", 0.1889, 0.1072, 0.8085], ["Al", 0.6737, 0.2536, 0.8176], ["O", 0.7957, 0.5026, 0.8837], ["Al", 0.8145, 0.0684, 0.8134], ["Al", 0.2833, 0.1951, 0.9112], ["O", 0.5034, 0.7477, 0.6265], ["Al", 0.4742, 0.3873, 0.9434], ["O", 0.5653, 0.1565, 0.9035], ["Al", 0.3785, 0.2275, 0.6145], ["Al", 0.9577, 0.8653, 0.9423], ["Al", 0.8653, 0.5907, 0.9184], ["O", 0.827, 0.7811, 0.6409], ["O", 0.7839, 0.7582, 0.5076], ["Al", 0.8207, 0.8913, 0.5254], ["Al", 0.882, 0.2324, 0.744], ["O", 0.2767, 0.4517, 0.8514], ["O", 0.6095, 0.6304, 0.9743], ["O", 0.1429, 0.9724, 0.8717], ["Al", 0.9497, 0.9872, 0.7063], ["N", 0.2054, 0.12, 0.947], ["Al", 0.3978, 0.6573, 0.6452], ["O", 0.0255, 0.7389, 0.9572], ["O", 0.2219, 0.641, 0.9741], ["N", 0.5462, 0.8146, 0.817], ["O", 0.0781, 0.0692, 0.5696], ["O", 0.2885, 0.97, 0.5332], ["O", 0.9066, 0.1676, 0.5818], ["N", 0.4213, 0.5737, 0.5982], ["O", 0.0742, 0.6459, 0.6547], ["Al", 0.726, 0.4223, 0.9207], ["O", 0.381, 0.0017, 0.8013], ["O", 0.1525, 0.6017, 0.8226], ["O", 0.7594, 0.103, 0.8625], ["O", 0.0243, 0.2302, 0.7597], ["O", 0.4559, 0.5206, 0.8216], ["Al", 0.7818, 0.2461, 0.5866], ["O", 0.458, 0.5687, 0.5126], ["O", 0.0379, 0.4909, 0.5068], ["O", 0.9233, 0.7074, 0.8338], ["Al", 0.2696, 0.0288, 0.8411], ["O", 0.1294, 0.3421, 0.6987], ["O", 0.401, 0.526, 0.9237], ["Al", 0.395, 0.8208, 0.6018], ["O", 0.2576, 0.3384, 0.6028], ["Al", 0.4994, 0.3862, 0.8142], ["N", 0.3836, 0.3102, 0.9094], ["O", 0.321, 0.8933, 0.8582], ["O", 0.3961, 0.2706, 0.8212], ["Al", 0.3019, 0.7352, 0.9473], ["O", 0.2092, 0.3353, 0.7868], ["O", 0.6437, 0.6329, 0.4783], ["Al", 0.8448, 0.7454, 0.7283], ["O", 0.2078, 0.1437, 0.7213], ["Al", 0.1193, 0.6275, 0.9338], ["O", 0.9436, 0.8899, 0.8902], ["N", 0.9376, 0.0162, 0.65], ["Al", 0.1175, 0.3212, 0.5968], ["Al", 0.3992, 0.6459, 0.739], ["Al", 0.3466, 0.4432, 0.589], ["Al", 0.6804, 0.6702, 0.5277], ["Al", 0.986, 0.5482, 0.6389], ["O", 0.3562, 0.1468, 0.5741], ["O", 0.4673, 0.9318, 0.5809], ["Al", 0.0084, 0.3415, 0.666], ["O", 0.0688, 0.4862, 0.7538], ["O", 0.7559, 0.2789, 0.9237], ["O", 0.9383, 0.8445, 0.7177], ["N", 0.0995, 0.1003, 0.4919], ["Al", 0.6392, 0.0984, 0.6163], ["O", 0.2069, 0.7186, 0.9031], ["O", 0.2196, 0.6841, 0.4994], ["O", 0.9357, 0.5114, 0.8213], ["Al", 0.0811, 0.8454, 0.7346], ["O", 0.1025, 0.7309, 0.7605], ["O", 0.7524, 0.7514, 0.7716], ["O", 0.5251, 0.1761, 0.6307], ["O", 0.6913, 0.3612, 0.6106], ["O", 0.3253, 0.2041, 0.6643], ["O", 0.7226, 0.5522, 0.7906], ["Al", 0.5656, 0.635, 0.5966], ["O", 0.0416, 0.9819, 0.9537], ["Al", 0.1197, 0.1131, 0.7633], ["O", 0.7183, 0.981, 0.7845], ["Al", 0.4703, 0.2317, 0.8727], ["O", 0.6878, 0.1672, 0.4831], ["Al", 0.0271, 0.6057, 0.8462], ["O", 0.6278, 0.1503, 0.7149], ["O", 0.2917, 0.5724, 0.7646], ["O", 0.6089, 0.7516, 0.5627], ["O", 0.9004, 0.9633, 0.4936], ["O", 0.828, 0.7243, 0.915], ["Al", 0.1483, 0.6028, 0.7684], ["N", 0.2978, 0.7729, 0.6416], ["O", 0.8057, 0.5041, 0.9568], ["O", 0.8693, 0.8733, 0.9842], ["O", 0.7953, 0.3063, 0.8455], ["Al", 0.4023, 0.8563, 0.817], ["Al", 0.0022, 0.1677, 0.5375], ["O", 0.6769, 0.5651, 0.5643], ["Al", 0.2512, 0.3129, 0.8338], ["O", 0.5478, 0.3598, 0.6824], ["O", 0.6342, 0.5809, 0.6419], ["Al", 0.7187, 0.0891, 0.7463], ["Al", 0.9439, 0.3716, 0.5242], ["N", 0.8461, 0.0799, 0.7205], ["O", 0.6696, 0.1594, 0.5668], ["O", 0.5625, 0.13, 0.8252], ["O", 0.3615, 0.9826, 0.6914], ["Al", 0.7633, 0.4744, 0.591], ["O", 0.5281, 0.6487, 0.7646], ["Al", 0.3645, 0.6172, 0.5464], ["Al", 0.6196, 0.0599, 0.871], ["O", 0.966, 0.1231, 0.8942], ["Al", 0.7084, 0.4293, 0.7604], ["Al", 0.664, 0.6382, 0.7481]]}, "structure_after_r2scan": {"lattice_angstrom": [[12.272, 0.0, 0.0], [0.0, 12.272, 0.0], [0.0, 0.0, 33.433]], "sites_fractional": [["Ga", 0.9961, 0.0082, 0.4568], ["Ga", 0.1838, 0.1807, 0.4567], ["Ga", 0.9716, 0.4777, 0.4541], ["Ga", 0.2635, 0.7317, 0.4459], ["Ga", 0.4499, 0.9559, 0.4628], ["Ga", 0.7982, 0.2485, 0.4665], ["Ga", 0.5233, 0.532, 0.4643], ["Ga", 0.7375, 0.7264, 0.4519], ["Sb", 0.1204, 0.3612, 0.4153], ["Sb", 0.3627, 0.1141, 0.418], ["Sb", 0.1186, 0.8666, 0.4138], ["Sb", 0.3895, 0.6076, 0.407], ["Sb", 0.6304, 0.3699, 0.4239], ["Sb", 0.8794, 0.1281, 0.4083], ["Sb", 0.617, 0.877, 0.4169], ["Sb", 0.8766, 0.6217, 0.4084], ["Ga", 0.0009, 0.2494, 0.364], ["Ga", 0.2436, 0.9937, 0.3678], ["Ga", 0.0004, 0.7507, 0.3652], ["Ga", 0.2462, 0.4902, 0.3669], ["Ga", 0.5036, 0.2567, 0.3723], ["Ga", 0.7471, 0.9999, 0.3681], ["Ga", 0.503, 0.7525, 0.3661], ["Ga", 0.7379, 0.4893, 0.3691], ["Sb", 0.125, 0.125, 0.3212], ["Sb", 0.375, 0.375, 0.3212], ["Sb", 0.125, 0.625, 0.3212], ["Sb", 0.375, 0.875, 0.3212], ["Sb", 0.625, 0.125, 0.3212], ["Sb", 0.875, 0.375, 0.3212], ["Sb", 0.625, 0.625, 0.3212], ["Sb", 0.875, 0.875, 0.3212], ["Ga", 0.0, 0.0, 0.2753], ["Ga", 0.25, 0.25, 0.2753], ["Ga", 0.0, 0.5, 0.2753], ["Ga", 0.25, 0.75, 0.2753], ["Ga", 0.5, 0.0, 0.2753], ["Ga", 0.75, 0.25, 0.2753], ["Ga", 0.5, 0.5, 0.2753], ["Ga", 0.75, 0.75, 0.2753], ["Sb", 0.125, 0.375, 0.2294], ["Sb", 0.375, 0.125, 0.2294], ["Sb", 0.125, 0.875, 0.2294], ["Sb", 0.375, 0.625, 0.2294], ["Sb", 0.625, 0.375, 0.2294], ["Sb", 0.875, 0.125, 0.2294], ["Sb", 0.625, 0.875, 0.2294], ["Sb", 0.875, 0.625, 0.2294], ["Ga", 0.0, 0.25, 0.1835], ["Ga", 0.25, 0.0, 0.1835], ["Ga", 0.0, 0.75, 0.1835], ["Ga", 0.25, 0.5, 0.1835], ["Ga", 0.5, 0.25, 0.1835], ["Ga", 0.75, 0.0, 0.1835], ["Ga", 0.5, 0.75, 0.1835], ["Ga", 0.75, 0.5, 0.1835], ["Sb", 0.125, 0.125, 0.1376], ["Sb", 0.375, 0.375, 0.1376], ["Sb", 0.125, 0.625, 0.1376], ["Sb", 0.375, 0.875, 0.1376], ["Sb", 0.625, 0.125, 0.1376], ["Sb", 0.875, 0.375, 0.1376], ["Sb", 0.625, 0.625, 0.1376], ["Sb", 0.875, 0.875, 0.1376], ["Ga", 0.0056, 0.9998, 0.0912], ["Ga", 0.2549, 0.2439, 0.0906], ["Ga", 0.9987, 0.5007, 0.092], ["Ga", 0.2555, 0.7482, 0.0904], ["Ga", 0.4944, 0.0058, 0.0893], ["Ga", 0.7533, 0.2493, 0.0916], ["Ga", 0.4993, 0.5043, 0.0943], ["Ga", 0.7414, 0.7573, 0.0922], ["Sb", 0.1376, 0.3891, 0.0452], ["Sb", 0.3595, 0.1122, 0.0403], ["Sb", 0.1337, 0.8806, 0.0431], ["Sb", 0.3693, 0.61, 0.0467], ["Sb", 0.6301, 0.3868, 0.0495], ["Sb", 0.8765, 0.1196, 0.0443], ["Sb", 0.6191, 0.8739, 0.0418], ["Sb", 0.8611, 0.6232, 0.0485], ["Ga", 0.0111, 0.2553, 0.0081], ["Ga", 0.2033, 0.9822, 0.974], ["Ga", 0.9756, 0.7643, 0.0105], ["Ga", 0.2563, 0.4783, 0.9853], ["Ga", 0.4715, 0.2795, 0.0153], ["Ga", 0.7679, 0.9764, 0.9978], ["Ga", 0.5116, 0.7156, 0.0012], ["Ga", 0.7156, 0.5364, 0.9992], ["O", 0.9031, 0.8551, 0.5661], ["O", 0.8986, 0.6095, 0.7484], ["Al", 0.1859, 0.2094, 0.6751], ["O", 0.581, 0.9244, 0.8887], ["Al", 0.1431, 0.7521, 0.6454], ["Al", 0.9366, 0.478, 0.7329], ["O", 0.2552, 0.5091, 0.5508], ["N", 0.1704, 0.4553, 0.9326], ["O", 0.5574, 0.6626, 0.8779], ["Al", 0.6461, 0.1788, 0.9431], ["O", 0.3552, 0.7602, 0.7272], ["O", 0.8452, 0.3735, 0.7499], ["O", 0.4419, 0.7156, 0.9494], ["Al", 0.0008, 0.9916, 0.8637], ["Al", 0.5643, 0.4932, 0.6804], ["Al", 0.6808, 0.8379, 0.7986], ["O", 0.0552, 0.8266, 0.6135], ["Al", 0.8555, 0.7782, 0.8701], ["Al", 0.2994, 0.4319, 0.9019], ["O", 0.9083, 0.2226, 0.505], ["Al", 0.8459, 0.6096, 0.7988], ["N", 0.596, 0.3246, 0.7724], ["O", 0.6902, 0.9402, 0.5335], ["O", 0.2633, 0.8669, 0.9432], ["Al", 0.1369, 0.5724, 0.5273], ["O", 0.1235, 0.8554, 0.5285], ["O", 0.9599, 0.3343, 0.8857], ["O", 0.9032, 0.2459, 0.6864], ["Al", 0.3047, 0.5602, 0.8187], ["O", 0.656, 0.4974, 0.7198], ["O", 0.0627, 0.2898, 0.5475], ["O", 0.3649, 0.6949, 0.82], ["Al", 0.2661, 0.8147, 0.5188], ["Al", 0.6446, 0.0772, 0.5192], ["O", 0.3443, 0.1132, 0.868], ["O", 0.7479, 0.164, 0.6339], ["Al", 0.5488, 0.2487, 0.7256], ["O", 0.3512, 0.8374, 0.4744], ["O", 0.4541, 0.3433, 0.6037], ["Al", 0.6102, 0.881, 0.5748], ["Al", 0.306, 0.8418, 0.6895], ["O", 0.059, 0.6519, 0.5585], ["O", 0.5909, 0.4551, 0.9263], ["O", 0.1581, 0.8351, 0.6896], ["Al", 0.5235, 0.597, 0.9258], ["Al", 0.6013, 0.7995, 0.8688], ["O", 0.8432, 0.3681, 0.5625], ["O", 0.0041, 0.5799, 0.8979], ["Al", 0.1525, 0.9979, 0.5299], ["Al", 0.2192, 0.852, 0.8919], ["O", 0.7372, 0.8181, 0.847], ["Al", 0.3467, 0.0993, 0.7053], ["O", 0.7342, 0.6787, 0.7008], ["O", 0.3438, 0.7486, 0.556], ["Al", 0.0352, 0.7882, 0.5625], ["Al", 0.0827, 0.3385, 0.9136], ["Al", 0.7599, 0.6492, 0.6491], ["O", 0.8441, 0.5501, 0.6223], ["O", 0.6623, 0.9504, 0.6148], ["Al", 0.4048, 0.0258, 0.5501], ["Al", 0.5705, 0.3004, 0.6302], ["Al", 0.0603, 0.1096, 0.9347], ["O", 0.9495, 0.4585, 0.6827], ["O", 0.0584, 0.9747, 0.7393], ["O", 0.3897, 0.3903, 0.987], ["O", 0.936, 0.9967, 0.8187], ["Al", 0.4357, 0.1227, 0.7945], ["O", 0.555, 0.2684, 0.967], ["O", 0.1792, 0.2666, 0.8801], ["O", 0.4293, 0.1681, 0.7429], ["Al", 0.8483, 0.2065, 0.8843], ["Al", 0.9109, 0.8686, 0.6206], ["O", 0.8606, 0.3981, 0.4776], ["O", 0.5791, 0.3152, 0.8513], ["Al", 0.0087, 0.0944, 0.6123], ["Al", 0.8437, 0.122, 0.6679], ["O", 0.0375, 0.4108, 0.6191], ["Al", 0.8767, 0.4045, 0.852], ["N", 0.0839, 0.2063, 0.6355], ["Al", 0.5051, 0.6494, 0.8199], ["Al", 0.1144, 0.3309, 0.7503], ["O", 0.7139, 0.0662, 0.9601], ["O", 0.4399, 0.5706, 0.6883], ["N", 0.7734, 0.1714, 0.7809], ["O", 0.0283, 0.2462, 0.9529], ["O", 0.5019, 0.0331, 0.5103], ["O", 0.1829, 0.0803, 0.8051], ["Al", 0.6741, 0.2392, 0.816], ["O", 0.7934, 0.4873, 0.8822], ["Al", 0.8107, 0.0531, 0.8118], ["Al", 0.283, 0.1861, 0.9088], ["O", 0.503, 0.7361, 0.6257], ["Al", 0.4729, 0.3766, 0.9419], ["O", 0.5619, 0.1451, 0.9021], ["Al", 0.3781, 0.2176, 0.6134], ["Al", 0.9623, 0.8601, 0.9423], ["Al", 0.8613, 0.5777, 0.9165], ["O", 0.8251, 0.7685, 0.6382], ["O", 0.7832, 0.7469, 0.5067], ["Al", 0.8211, 0.8804, 0.5235], ["Al", 0.8803, 0.2162, 0.7422], ["O", 0.2775, 0.4438, 0.85], ["O", 0.608, 0.6208, 0.974], ["O", 0.1402, 0.9602, 0.8714], ["Al", 0.9461, 0.9719, 0.7037], ["N", 0.207, 0.1122, 0.9453], ["Al", 0.3976, 0.6452, 0.6438], ["O", 0.0245, 0.7307, 0.9561], ["O", 0.2197, 0.6312, 0.973], ["N", 0.5461, 0.8007, 0.816], ["O", 0.0776, 0.0576, 0.5677], ["O", 0.2894, 0.9607, 0.5316], ["O", 0.9069, 0.1574, 0.5805], ["N", 0.4209, 0.5627, 0.5969], ["O", 0.0757, 0.6317, 0.6532], ["Al", 0.7239, 0.4098, 0.9198], ["O", 0.3823, 0.9885, 0.7996], ["O", 0.1506, 0.5902, 0.8212], ["O", 0.7557, 0.0915, 0.8607], ["O", 0.0229, 0.2134, 0.7574], ["O", 0.4567, 0.5091, 0.8194], ["Al", 0.7824, 0.2355, 0.585], ["O", 0.4591, 0.5582, 0.512], ["O", 0.0378, 0.4806, 0.5059], ["O", 0.9211, 0.6971, 0.8327], ["Al", 0.2668, 0.0145, 0.8391], ["O", 0.1299, 0.3271, 0.6978], ["O", 0.4002, 0.5164, 0.9229], ["Al", 0.3955, 0.8097, 0.6008], ["O", 0.2577, 0.3287, 0.602], ["Al", 0.5019, 0.3754, 0.8125], ["N", 0.3833, 0.3013, 0.9067], ["O", 0.3176, 0.8806, 0.8562], ["O", 0.3976, 0.2623, 0.8194], ["Al", 0.3003, 0.7252, 0.9466], ["O", 0.2055, 0.3154, 0.7868], ["O", 0.6419, 0.6251, 0.4767], ["Al", 0.8442, 0.731, 0.7275], ["O", 0.2069, 0.1281, 0.7194], ["Al", 0.1174, 0.6175, 0.9327], ["O", 0.9418, 0.8778, 0.8904], ["N", 0.9362, 0.0031, 0.6478], ["Al", 0.1177, 0.3094, 0.5955], ["Al", 0.3984, 0.6323, 0.7373], ["Al", 0.3468, 0.4333, 0.588], ["Al", 0.6789, 0.6592, 0.5263], ["Al", 0.9857, 0.5338, 0.6386], ["O", 0.355, 0.1368, 0.573], ["O", 0.4668, 0.9211, 0.5795], ["Al", 0.0086, 0.3276, 0.6649], ["O", 0.0687, 0.47, 0.7533], ["O", 0.7539, 0.2666, 0.922], ["O", 0.9368, 0.8286, 0.7148], ["N", 0.099, 0.0925, 0.4908], ["Al", 0.6391, 0.0871, 0.6142], ["O", 0.2061, 0.7082, 0.902], ["O", 0.2224, 0.6735, 0.498], ["O", 0.934, 0.501, 0.8203], ["Al", 0.079, 0.8304, 0.7323], ["O", 0.1012, 0.7167, 0.7586], ["O", 0.7527, 0.7368, 0.771], ["O", 0.5248, 0.1645, 0.6285], ["O", 0.6908, 0.3499, 0.609], ["O", 0.3257, 0.1913, 0.663], ["O", 0.7216, 0.5389, 0.7891], ["Al", 0.5648, 0.6243, 0.5954], ["O", 0.044, 0.9754, 0.9537], ["Al", 0.1165, 0.0956, 0.7604], ["O", 0.7152, 0.9666, 0.7821], ["Al", 0.4712, 0.2222, 0.8706], ["O", 0.6898, 0.1545, 0.4809], ["Al", 0.0251, 0.5957, 0.845], ["O", 0.6244, 0.1365, 0.7132], ["O", 0.2904, 0.5588, 0.7632], ["O", 0.6061, 0.7406, 0.561], ["O", 0.8988, 0.9512, 0.4907], ["O", 0.8173, 0.7079, 0.9122], ["Al", 0.1467, 0.5883, 0.7671], ["N", 0.2974, 0.7605, 0.6399], ["O", 0.8042, 0.492, 0.9554], ["O", 0.8699, 0.8653, 0.9829], ["O", 0.7966, 0.2921, 0.8431], ["Al", 0.4029, 0.8442, 0.8159], ["Al", 0.0026, 0.1579, 0.5357], ["O", 0.6778, 0.5552, 0.5634], ["Al", 0.2541, 0.3056, 0.8335], ["O", 0.5475, 0.3466, 0.6812], ["O", 0.6335, 0.5688, 0.6408], ["Al", 0.7163, 0.0742, 0.7439], ["Al", 0.944, 0.3617, 0.5228], ["N", 0.8439, 0.0661, 0.7181], ["O", 0.6706, 0.1486, 0.5648], ["O", 0.5599, 0.1189, 0.8243], ["O", 0.3616, 0.9691, 0.6903], ["Al", 0.7632, 0.4632, 0.5898], ["O", 0.5275, 0.6368, 0.7625], ["Al", 0.3641, 0.6071, 0.545], ["Al", 0.6166, 0.0476, 0.87], ["O", 0.9645, 0.1112, 0.8931], ["Al", 0.7086, 0.416, 0.7589], ["Al", 0.6633, 0.6243, 0.7464]]}, "definitions": "The barrier for holes is the channel's valence edge less the insulator's, and that for electrons is the insulator's conduction edge less the channel's. By our own rule, the glass's valence edge passes over one filled level for every 20 anions, which in oxides usually puts it 0.2 to 0.7 eV under the highest, and with nitrogen can put it further. Its conduction edge passes over up to as many empty levels that are spread over fewer than ten atoms.", "run_times": ["r²SCAN and HSE06 on the channel's crystal in our DFT code (8 atoms): 64 s on 16 vCPUs (AMD EPYC).", "melt, quench and vibrations of the glass with PET-MAD, 6 runs (124 atoms): 1,336 to 3,092 s each on 4 vCPUs (AMD EPYC, Intel Xeon).", "r²SCAN relaxation of the glass in our DFT code, 6 runs (124 atoms): 96 to 401 s each on 16 vCPUs (AMD EPYC, Intel Xeon).", "levels of the glass in our DFT code, once with HSE06 and twice with dielectric-dependent PBE0, 6 runs (124 atoms): 102 to 258 s each on 16 vCPUs (AMD EPYC, Intel Xeon).", "melt and quench of the insulator on the channel with PET-MAD, 10 runs (289 atoms): 699 to 4,412 s each on 16 vCPUs (AMD EPYC, Intel Xeon).", "r²SCAN relaxation of the stack in our DFT code, 10 runs (289 atoms): 236 to 620 s each on 16 vCPUs (AMD EPYC, Intel Xeon)."]}